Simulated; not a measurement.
{"formula": "CrCl2", "space_group": "Pnnm", "property": "relaxed structure and ground state", "method": {"name": "PBEsol", "program": "VASP 6.6.1", "in_general": "The crystal is relaxed with density functional theory in VASP, a plane-wave PAW code, using PBEsol, a GGA functional, with spin. DFT starts from a learned potential's guess (PET-MAD or PET-OMat) where that lies near the starting structure, and from the starting structure too where the guess goes far. A few collinear magnetic orders are tried wherever a moment survives, and the relaxation keeps the starting symmetry unless such an order lowers it. All this is at 0 K, for perfectly ordered crystals, without zero-point energy, spin–orbit coupling, a Hubbard U or long-range dispersion forces. VASP gives the energies, forces and stresses, and our own optimiser moves the atoms and the cell, with the stress corrected for the finite cutoff."}, "caution": "Some of these results are doubtful; see the notes after them.", "values": {"volume_Å3_per_atom": 21.64, "density_g_per_cm3": 3.14, "formation_energy_eV_per_atom": -0.923, "band_gap_eV": 0.85, "least_direct_gap_eV": 0.87, "magnetic_order": "antiferromagnetic", "net_spin_moment_μB_per_formula_unit": 0.0, "largest_atomic_spin_moment_μB": 3.24}, "structure": {"cell": {"a": 5.958, "b": 6.497, "c": 3.354}, "sites": [["Cr", "2a", 0, 0, 0], ["Cl", "4g", 0.2789, 0.3501, 0]], "relaxed_in": "PBEsol", "starting_structure": "a measured one from the Crystallography Open Database", "before_relaxation": {"space_group": "Pnnm", "cell": {"a": 5.957, "b": 6.621, "c": 3.48}, "sites": [["Cr", "2a", 0, 0, 0], ["Cl", "4g", 0.27, 0.359, 0]]}}, "measured": ["Measured at an unlisted temperature: a = 5.957 Å, b = 6.621 Å and c = 3.480 Å (Tracy et al., Acta Crystallographica 14, 927, 1961; COD 2310476). The relaxed volume is 5.4% smaller. In the measured cell, the relaxed fractional coordinates put every atom within 0.08 Å of its measured place."], "notes_on_the_results": {"notes": ["Relaxed CrCl₂: space group Pnnm, 6 atoms in the primitive cell, 21.64 Å³ per atom, 3.14 g/cm³", "Neighbours: Cr has 6 Cl (4 at 2.34 and 2 at 2.82 Å) [CrCl₆ octahedron, uneven bonds]. Cl has 3 Cr (2 at 2.34 and 1 at 2.82 Å, the nearest two 91° apart). The shortest Cr–Cr distance is 3.35 Å.", "Formation energy: −0.923 eV per atom, from bcc Cr (space group Im-3m) and Cl₂ molecules.", "Magnetism: antiferromagnetic, with no net moment. Spins are opposed in all of the Cr–Cr pairs at 3.35 Å and in half at 4.72 Å. The spins form (001) layers 1.7 Å apart, two up and two down. The moments within atomic spheres, whose radii are about 0.4 of each atom's shortest bond and so grow with it, are Cr ±3.24 μB.", "This is the lowest state found from 14 collinear starts. On the structure relaxed from parallel spins, rougher runs with fewer k-points give the states these energies in meV per Cr, by the share of Cr–Cr pairs that are opposed: all at 3.47 Å, half at 4.70 Å, all at 5.99 Å and all at 6.35 Å, −23; this order (all at 3.47 Å, half at 4.70 Å, none at 5.99 Å and none at 6.35 Å), −21; all at 3.47 Å, half at 4.70 Å, half at 5.99 Å and half at 6.35 Å, −19.2; all at 3.47 Å, half at 4.70 Å, none at 5.99 Å and half at 6.35 Å, −19.1; parallel, 0. With each relaxed and with the full k-points, this state lies 37 meV per Cr below parallel spins. The order that is lowest in the list ends 0.6 meV per Cr above this one. The list leaves out further states, from −18.8 up.", "This order shifts atoms by up to 0.05 Å, which is averaged out in the structure above.", "Band gap (PBEsol): 0.85 eV, indirect. The least direct gap is 0.87 eV. That is in the zone of the magnetic cell, which is twice as large as the crystal's primitive cell and folds its bands."]}, "run_times": {"this_calculation": ["VASP, PBEsol single point, 22 runs (spin-polarised): from 20 s (6 atoms, 72 k-points, light settings) to 2.4 min (12 atoms, 96 k-points) on 16 vCPUs, summing to 21 min.", "VASP, PBEsol single point, 6 runs (24 atoms, spin-polarised): from 98 s (24 k-points, light settings) to 5.5 min (48 k-points) on 32 vCPUs (AMD EPYC), summing to 18 min.", "The learned potential PET-OMat, finite-difference Hessian to precondition DFT's relaxation, 6 runs: from 10 s to 13 s (both of those: 12 atoms) on 4 vCPUs (AMD EPYC), summing to 71 s.", "VASP, PBEsol relaxation, 5 runs (spin-polarised): from 74 s (6 atoms, 72 k-points, 3 steps) to 5.7 min (12 atoms, 48 k-points, 5 steps) on 16 vCPUs (AMD EPYC), summing to 19 min.", "VASP, PBEsol relaxation (24 atoms, 24 k-points, spin-polarised, 5 steps): 16 min on 32 vCPUs (AMD EPYC).", "VASP, PBEsol single point with band energies (12 atoms, 96 k-points, bands at 121 k-points, spin-polarised): 7.3 min on 16 vCPUs (AMD EPYC).", "Together these used 31 vCPU-hours."]}}